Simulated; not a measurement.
{"formula": "Li4CrSnO6", "space_group": "C2", "property": "magnetic ordering temperature, exchange couplings and magnons", "method": {"name": "r²SCAN+U (U = 1 eV on Cr) fit to collinear orders' energies, with a classical Monte Carlo", "program": "The DFT code and UppASD 6.0.2", "known_error": "On oxides and fluorides with a U it was mostly too low, and came within a quarter of the measured ordering temperature for 7 of 9 in our first test but only 1 of 11 in a second, where it gave 0.1 to 2 times the measured one, and it was far too high for a ferromagnetic iodide."}, "notes": ["These values belong to the calculated collinear order, which may well not be the real one, and another order would have others.", "The couplings are from the energies of collinear orders, with the relaxed crystal held. 10 runs were made, in cells of up to 24 atoms. The k-meshes have 90 to 108 points.", "They are fitted to E = −Σ J e·e over pairs of unit vectors, so a positive J favours parallel spins. There are 5 couplings, out to 6.6 Å, which take in those of longer bonds. They have as many terms as there are energies, so nothing tests the fit.", "The model leaves out anisotropy, which can hold a collinear order against a small gain.", "The Curie–Weiss temperature is much rougher than an ordering temperature, and can have the wrong sign where couplings compete.", "A coupling's neighbours are the number of such pairs that an atom of its first site has, on average.", "With the same couplings, quantum spins S would have mean-field and Curie–Weiss temperatures (S + 1)/S times as large as these classical ones.", "With a U the couplings and magnons may still be too strong. Classical spins order too low, which can hide that in the temperature.", "The values leave out spin–orbit coupling.", "The remaining notes are on the crystal's structure and ground state.", "r²SCAN+U can choose the wrong magnetic order, or give one to a crystal that really has none."], "caution": "The crystal's structure or ground state is in some doubt; see the notes after the results.", "structure": {"cell": {"a": 5.162, "b": 8.905, "c": 5.115, "beta": 109.36}, "sites": [["Li", "2a", 0, 0, 0], ["Li", "2a", 0, 0.3014, 0], ["Li", "2a", 0, 0.6835, 0], ["Li", "2b", 0, 0.8246, 0.5], ["Cr", "2b", 0, 0.1576, 0.5], ["Sn", "2b", 0, 0.4971, 0.5], ["O", "4c", 0.2188, 0.3231, 0.73], ["O", "4c", 0.2343, 0.0184, 0.729], ["O", "4c", 0.2403, 0.1572, 0.2686]], "relaxed_in": "r²SCAN+U (U = 1 eV on Cr)", "starting_structure": "a calculated one from the Open Quantum Materials Database"}, "values": {"curie_temperature_K": null, "mean_field_temperature_K": null, "curie_weiss_temperature_K": 12, "model_keeps_the_order": false, "magnon_bandwidth_meV": null, "mean_spins_with_what_they_induce_μB": {"Cr": 2.0}, "chief_couplings": [{"pair": "Cr–Cr", "distance_Å": 5.12, "neighbours": 2, "J_meV": -0.1}, {"pair": "Cr–Cr", "distance_Å": 5.15, "neighbours": 4, "J_meV": 1.55}, {"pair": "Cr–Cr", "distance_Å": 5.16, "neighbours": 2, "J_meV": -1.48}, {"pair": "Cr–Cr", "distance_Å": 5.94, "neighbours": 2, "J_meV": 0.02}, {"pair": "Cr–Cr", "distance_Å": 6.63, "neighbours": 4, "J_meV": 0.02}]}, "ground_state": {"method": "r²SCAN+U", "program": "dft", "energy_above_hull_meV_per_atom": 36, "magnetic_order": "ferromagnetic", "kind_of_order_is_decided_in_this_method": false}, "notes_on_the_results": {"notes": ["All of one atom's couplings add up to: Cr +3.13 meV.", "Cooled in UppASD, the model ends in a spiral with a period of about 11 Å, 0.83 meV per spin below this order. That gain is 34.5% of the cooled state's energy. In that state the Cr–Cr pairs at 5.15 Å that are parallel in this order have a mean cosine of +0.50, and the Cr–Cr pairs at 5.16 Å that are parallel in this order have a mean cosine of −0.50.", "In a classical Monte Carlo (UppASD) the cooled state orders at 7.8 K, against 18 K in mean field. Since that state isn't the collinear order that was calculated, neither of its temperatures is given as a value.", "The remaining notes are on the crystal's structure and ground state.", "The magnetic order is undecided, since the lowest states are too close to rank with confidence.", "The gap depends on the order: in r²SCAN+U and on the same k-points, another state, with opposed spins and no net moment, has a gap that is 0.20 eV wider.", "In our tests on oxides of tetravalent or pentavalent Cr, so narrow a gap in r²SCAN with a U was typically a quarter of HSE06's. So it may be several times too narrow, though the only one that we could set against measurement was too wide."]}, "run_times": {"this_property": ["r²SCAN+U single point, 10 runs (24 atoms, spin-polarised): from 13 s (90 k-points) to 36 s (96 k-points) on 16 vCPUs, summing to 4.5 min.", "UppASD, classical Heisenberg Monte Carlo temperature scan with the model's ground state (1 spin and 7 couplings per cell, supercells of some thousands of spins): 31 s on 16 vCPUs (AMD EPYC).", "Together these used 81 vCPU-minutes."]}}